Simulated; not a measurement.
{"formula": "SrCo4O8", "space_group": "C2/m", "property": "a calculation that gave no result", "of": {"calculation": "the dielectric response"}, "method": {"name": "the dielectric response, for the crystal as relaxed in r²SCAN+U (U = 2.3 eV on Co)", "program": "dft"}, "notes": ["Perturbation theory here doesn't take r²SCAN+U with spin. So this calculation moves atoms for the vibrations and the Born charges, and takes the electronic permittivity from HSE06, or failing that from PBEsol. It also repeats the whole in PBEsol, for comparison.", "The remaining notes are on the crystal's structure and ground state.", "In our tests on oxides, the gap in r²SCAN with a U missed measured ones by 0.5 eV on average, and was about as often too wide as too narrow.", "r²SCAN+U can choose the wrong magnetic order, or give one to a crystal that really has none.", "With a U, an order of the d orbitals can distort a crystal far more than it really does."], "structure": {"cell": {"a": 9.692, "b": 5.626, "c": 6.654, "beta": 117.9}, "sites": [["Sr", "2a", 0, 0, 0], ["Co", "2c", 0, 0, 0.5], ["Co", "2d", 0, 0.5, 0.5], ["Co", "4f", 0.25, 0.25, 0.5], ["O", "4i", 0.2214, 0, 0.662], ["O", "4i", 0.2776, 0, 0.3325], ["O", "8j", 0.0327, 0.25, 0.3344]], "relaxed_in": "r²SCAN+U (U = 2.3 eV on Co)", "starting_structure": "a calculated one, made by putting other elements into a structure from the Materials Project or the Crystallography Open Database and relaxing it with the learned potential PET-OMat"}, "ground_state": {"method": "r²SCAN+U", "program": "dft", "energy_above_hull_meV_per_atom": 29, "magnetic_order": "antiferromagnetic"}, "notes_on_the_results": {"notes": ["With an atom moved, the magnetic atoms' orbitals changed their filling, so the response couldn't be followed.", "The remaining notes are on the crystal's structure and ground state.", "The crystal's relaxation began in space group R-3m with 13 atoms in the primitive cell, and didn't keep that symmetry."]}, "run_times": {"this_calculation": ["r²SCAN+U single point with Berry-phase polarisation, 3 runs (13 atoms, 294 k-points, spin-polarised): 40 s to 1.8 min each on 16 vCPUs (Intel Xeon), summing to 3.7 min."]}}